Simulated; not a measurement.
{"formula": "NpSe2Cl2", "space_group": "C2/m", "property": "relaxed structure and formation energy", "method": {"name": "r²SCAN+rVV10", "program": "dft", "known_error": "On compounds of Pa to Cm in our tests, with or without rVV10, it missed over 50 measured formation enthalpies by 0.07 to 0.08 eV per atom and 147 volumes by 2.2% on average."}, "notes": ["A learned potential took the relaxation's first steps, and DFT finished it. No distortion of lower symmetry was looked for, except any that an order of spins or orbitals brings, so the crystal may be unstable against one.", "The values with spin–orbit coupling rest on a further run, with no atom moved and the spins started along c. All the others leave it out. With Pa to Cm we haven't tested the coupling's effect on the formation energy against measurement, and it can differ much between functionals and between programs.", "The hull is built from a list of measured and predicted phases of these elements, in the same method. Most of those were relaxed by a learned potential and then loosely by DFT, which in a few left the potential's cell as it was.", "In our tests the cohesive energies of Th to Cm missed by up to 1 eV per atom.", "A label such as Se1 counts that element's sites, in the structure's order.", "The formation energy is relative to α-Np, trigonal Se and Cl₂ molecules.", "Our list of phases has no other structure of this formula, so none was compared.", "A partly filled 5f shell has several states in r²SCAN, and a calculation can end in one that is up to 0.1 eV per atom above the lowest, with another gap and another ranking of the magnetic orders.", "The moments on neptunium are the spins alone, without the orbital moment, which opposes the spin and is usually as large or larger. The real moments on neptunium, and their order, may be quite different, or they may vanish.", "Neptunium has no stable isotope, so this crystal is radioactive.", "Its gap is called direct or indirect in the zone of the magnetic cell, which is twice as large as the crystal's primitive cell and folds its bands. r²SCAN puts the filled 5f levels of neptunium too high and the empty ones too low, so the real gap may be much wider than r²SCAN's, as it was by 1.5 to 2 eV in our tests of three dioxides.", "r²SCAN+rVV10 can choose the wrong magnetic order, or give one to a crystal that really has none."], "caution": "Some of these results are doubtful; see the notes after them.", "values": {"formation_energy_eV_per_atom": -1.612, "energy_above_hull_meV_per_atom": 73, "cohesive_energy_eV_per_atom": 4.2, "band_gap_eV": 0.65, "gap_is_direct": false, "least_direct_gap_eV": 0.7, "density_g_per_cm3": 5.54, "volume_Å3_per_atom": 27.94, "magnetic_order": "antiferromagnetic", "kind_of_order_is_decided_in_this_method": true, "net_moment_μB_per_formula_unit": 0.0, "formation_energy_with_spin_orbit_eV_per_atom": -1.595, "band_gap_with_spin_orbit_eV": 0.67, "dimensions_of_bonding": 2, "is_polar": false, "nearest_neighbours_Å": {"Se–Se": 2.32, "Np–Cl": 2.71}, "neighbours": {"Np": "4 Cl (2 at 2.71 and 2 at 2.77 Å) and 4 Se (2 at 2.93 and 2 at 2.94 Å)", "Se1": "1 Se at 2.32 Å and 2 Np at 2.93 Å", "Se2": "1 Se at 2.32 Å and 2 Np at 2.94 Å", "Cl": "2 Np at 2.71 and 2.77 Å (103° apart)"}, "lowest_mixture_of_other_formulas": [{"formula": "NpCl3", "space_group": "P6_3/m", "share_of_atoms": 0.533, "formation_energy_eV_per_atom": -2.533, "structure_is_from": "the Materials Project"}, {"formula": "Np2Se5", "space_group": "P4_2/nmc", "share_of_atoms": 0.233, "formation_energy_eV_per_atom": -1.431, "structure_is_from": "the Materials Project"}, {"formula": "Se", "share_of_atoms": 0.233}], "energy_above_that_mixture_meV_per_atom": 73}, "structure": {"cell": {"a": 6.742, "b": 13.335, "c": 6.787, "beta": 113.7}, "sites": [["Np", "4g", 0, 0.15, 0], ["Se", "4i", 0.1399, 0, 0.3452], ["Se", "4i", 0.3487, 0, 0.1451], ["Cl", "8j", 0.275, 0.2923, 0.2451]], "relaxed_in": "r²SCAN+rVV10", "before_relaxation": {"source": "a calculated one from the Open Quantum Materials Database", "space_group": "C2/m", "cell": {"a": 6.899, "b": 12.794, "c": 7.194, "beta": 104.73}, "sites": [["Np", "4g", 0, 0.1533, 0], ["Se", "4i", 0.0866, 0, 0.3126], ["Se", "4i", 0.3191, 0, 0.1252], ["Cl", "8j", 0.2497, 0.2913, 0.2268]]}}, "notes_on_the_results": {"notes": ["Through its 4 Se and 4 Cl, Np shares a face with 1 Np, and edges with 2 Np.", "The strongest bonds, judged by their lengths, form layers, and the shortest contact between those is Se–Se at 3.34 Å.", "In its magnetic order, a distortion shifts atoms by up to 0.04 Å, which is averaged out in the structure that is given."]}, "run_times": {"relaxation_and_ground_state": ["The learned potential PET-OMat, first guess at the structure, which DFT may not use (10 atoms): 10 s on 4 vCPUs (Intel Xeon).", "r²SCAN+rVV10 single point (10 atoms, 30 k-points, spin-polarised): 2.2 min on 4 vCPUs (Intel Xeon).", "r²SCAN+rVV10 single point, 23 runs (spin-polarised): from 16 s (10 atoms, 80 k-points, light settings) to 8.9 min (20 atoms, 40 k-points, light settings) on 16 vCPUs, summing to 36 min.", "r²SCAN+rVV10 relaxation, 8 runs (spin-polarised): from 52 s (10 atoms, 80 k-points, 2 steps) to 18 min (20 atoms, 40 k-points, 13 steps) on 16 vCPUs, summing to 79 min.", "r²SCAN+rVV10 single point with band energies, 3 runs (20 atoms, spin-polarised): from 3.6 min (84 k-points, bands at 52 k-points) to 4.7 min (84 k-points, bands at 156 k-points) on 16 vCPUs, summing to 12 min.", "r²SCAN+rVV10+SOC single point with band energies (20 atoms, 24 k-points, bands at 14 k-points): 47 min on 16 vCPUs (Intel Xeon).", "Together these used 47 vCPU-hours."]}}